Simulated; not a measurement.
{"formula": "C6H6CuN5", "space_group": "Pmmn", "property": "refractive index and optical absorption", "method": {"name": "r²SCAN+rVV10 by independent particles, moved to HSE06's gap, without excitons, local fields, phonons or spin–orbit coupling", "program": "dft", "known_error": "In our tests on 54 crystals with direct gaps over 1.2 eV, it missed the refractive index measured below the gap by 3% on average, while Abbe numbers were about a quarter too high, and absorption near the edge was often only half the measured."}, "notes": ["Local fields would lower the index and the absorption most for light polarised perpendicular to its chains.", "The remaining notes are on the crystal's structure and ground state.", "The gap in r²SCAN+rVV10 is typically 20 to 30% too narrow, by our tests."], "structure": {"origin_choice": 2, "cell": {"a": 7.444, "b": 10.168, "c": 5.455}, "sites": [["Cu", "2a", 0.25, 0.25, 0.1265], ["C", "4e", 0.25, 0.0363, 0.526], ["C", "4e", 0.25, 0.5452, 0.7416], ["C", "4f", 0.5994, 0.25, 0.8174], ["N", "2b", 0.25, 0.75, 0.3016], ["N", "4e", 0.25, 0.1029, 0.3545], ["N", "4f", 0.041, 0.25, 0.913], ["H", "4e", 0.25, 0.0177, 0.9043], ["H", "8g", 0.1303, 0.6073, 0.7431]], "relaxed_in": "r²SCAN+rVV10", "starting_structure": "a measured one from the Crystallography Open Database"}, "values": {"refractive_index_at_long_wavelengths": 1.72, "electronic_permittivity": 2.95, "refractive_index_at_589_nm": 1.75, "refractive_index_at_589_nm_by_polarisation": {"along a": 1.83, "along b": 1.64, "along c": 1.78}, "birefringence_at_long_wavelengths": 0.175, "birefringence_at_589_nm": 0.188, "abbe_number": 29, "onset_of_direct_absorption_at_1_per_μm_eV": 5.04, "onset_above_band_gap_eV": 0.22, "onset_of_direct_absorption_at_10_per_μm_eV": 5.15, "direct_absorption_at_589_nm_per_μm": 0, "efficiency_of_an_ideal_solar_cell_0.5_μm_thick_by_direct_absorption_percent": 0.0}, "ground_state": {"method": "r²SCAN+rVV10", "program": "dft", "energy_above_hull_meV_per_atom": 281, "magnetic_order": "none"}, "notes_on_the_results": {"notes": ["Every transition is moved up by 1.35 eV, which makes the least direct gap 4.81 eV, as in HSE06. That is also its band gap.", "The transition across r²SCAN+rVV10's least direct gap, at Γ, is forbidden or nearly so: its Kane energy 2|p|²/m is under 0.01 eV. The first transition at that point whose mean Kane energy is 1 eV or more lies 1.22 eV higher.", "Some polarisation reaches 1 per μm at 5.02 eV, and at 5.13 eV all of them do, a spread of 0.11 eV. By axis, it is first reached at 5.13 eV along a, 5.10 eV along b and 5.02 eV along c.", "Up to 12 eV, the mean ε₂, smoothed, has peaks of 4.5 at 6.1 eV, 2.8 at 8.0 eV and 3.9 at 9.4 eV.", "The onsets share the error of HSE06's gap. In our tests on crystals other than halides to which it gave 4 to 6 eV, HSE06 missed 14 measured band gaps by 0.4 eV on average, nearly always too narrow, and 28 edges of absorption by as much, either way.", "The remaining notes are on the crystal's structure and ground state.", "Its volume ends 6% smaller than in the measured structure from which it began. The calculation leaves out thermal and zero-point expansion."]}, "run_times": {"this_property": ["HSE06 single point with band energies (36 atoms, 18 k-points, bands at 6 k-points): 34 s on 16 vCPUs (AMD EPYC).", "r²SCAN+rVV10 single point with independent-particle optics, 2 runs (36 atoms, 54 k-points): 18 s (1 k-point for the optics, 53 empty bands) and 3.5 min (95 empty bands) on 16 vCPUs.", "Together these used 69 vCPU-minutes."]}}